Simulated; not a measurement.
{"formula": "Pt5TlSi", "space_group": "P4/mmm", "property": "electron–phonon coupling and superconductivity", "method": {"name": "Harmonic phonons and their coupling to the electrons by linear response in PBEsol, with spin–orbit coupling, and then the isotropic Eliashberg equations, with an assumed μ* of 0.13, the conventional value (arXiv:cond-mat/9604124), which we take at the phonons' root mean square energy", "program": "dft", "known_error": "In our tests on 11 heavy superconductors it gave 0.4 to 3.4 times the measured transition temperatures, and typically 0.8 times."}, "notes": ["The mesh of phonons stands for a supercell 12 Å wide. The electrons' smearing of 0.4 eV, with which the phonons were calculated, can hide a weak charge-density wave. For the sums over the Fermi surface, the phonons and their coupling were interpolated onto a much denser mesh.", "With an eighth of the points on the mesh for the Fermi surface, λ comes out within 1%, and the transition within 0.1 K. The full mesh's density of states is within 3% of the converged one. The phonons' own mesh wasn't refined. At q = (0.5, 0, 0), q = (0.5, 0, 0.5), q = (0.5, 0.5, 0) and q = (0.5, 0.5, 0.5) in the reciprocal axes of the cell that is given, where a distortion would double the primitive cell, the phonons are merely interpolated, so an instability there could be missed.", "A transition temperature of zero means that none was found down to 0.1 K.", "Our own script gets the gap at 0 K, which is Δ and not 2Δ, from the isotropic transition by Mitrović's fit, the coherence length from that gap, and the penetration depth from λ and the plasma energy, as means over directions for a crystal without defects.", "It's in PBEsol since we don't run r²SCAN's linear response with spin–orbit coupling."], "caution": "Some of these results are doubtful; see the notes after them.", "structure": {"cell": {"a": 3.969, "c": 7.221}, "sites": [["Pt", "1a", 0, 0, 0], ["Pt", "4i", 0, 0.5, 0.3019], ["Tl", "1c", 0.5, 0.5, 0], ["Si", "1b", 0, 0, 0.5]], "relaxed_in": "r²SCAN", "starting_structure": "a calculated one from the Materials Project"}, "values": {"electron_phonon_coupling_lambda": 0.37, "lambda_by_the_element_that_moves": {"Pt": 0.3, "Tl": 0.06, "Si": 0.02}, "three_lowest_branches_share_of_lambda_percent": 31, "most_strongly_coupled_share_of_the_zone_that_gives_half_of_lambda_percent": 37, "superconducting_temperature_K": 0.11, "superconducting_temperature_at_other_mu_star_K": {"0.10": 0.28, "0.16": 0}, "superconducting_temperature_anisotropic_K": 0.16, "superconducting_temperature_by_mcmillans_formula_K": 0.12, "superconducting_temperature_by_allen_and_dynes_formula_K": 0.12, "superconducting_gap_meV": 0.016, "london_penetration_depth_nm": 59, "coherence_length_nm": 3800, "sommerfeld_coefficient_with_phonon_enhancement_mJ_per_K2_per_mol_of_formula_units": 13, "states_of_both_spins_at_fermi_level_per_eV_per_atom": 0.57, "plasma_energy_eV": 3.9, "root_mean_square_fermi_speed_1e6_m_per_s": 0.4, "coupling_weighted_logarithmic_mean_phonon_energy_meV": 9.8, "coupling_weighted_root_mean_square_phonon_energy_meV": 14, "lambda_times_mean_square_phonon_energy_meV2": 69, "phonon_energy_below_which_half_of_lambda_lies_meV": 9.3, "highest_phonon_energy_meV": 46}, "ground_state": {"method": "r²SCAN", "program": "dft", "energy_above_hull_meV_per_atom": 20, "magnetic_order": "none"}, "notes_on_the_results": {"notes": ["The values aren't for the structure given, but for the one to which it relaxes again in PBEsol without spin–orbit coupling, where its volume is 1.6% smaller.", "The density of states is averaged over much less than 0.1 eV, and a mean over that range differs from it.", "The anisotropic transition temperature is from equations that let the gap vary over the Fermi surface, and follow the density of states away from the Fermi level. At a quarter of that temperature, the middle 90% of the states at the Fermi level have gaps of 0.017 to 0.035 meV, a spread of 76% of their mean. With a transition under 1 K, that spread is unsure, and isn't among the values."]}, "run_times": {"this_property": ["PBEsol single point, 2 runs (7 atoms): 3 s (72 k-points) and 16 s (810 k-points) on 4 vCPUs.", "PBEsol relaxation (7 atoms, 384 k-points, 5 steps): 20 s on 4 vCPUs (Intel Xeon).", "PBEsol+SOC DFPT electron–phonon coupling with its ground state, Boltzmann resistivity and Eliashberg equations (7 atoms, 486 k-points, 18-point q-mesh, 9,216-point fine k- and q-mesh): 32 min on 60 vCPUs (Intel Xeon).", "Together these used 32 vCPU-hours."]}}